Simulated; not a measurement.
{"formula": "Hg3Se2Br2", "space_group": "C2/m", "property": "relaxed structure and ground state", "method": {"name": "PBE", "program": "dft", "in_general": "The crystal is relaxed with density functional theory in a plane-wave PAW code, using PBE, a GGA functional, with spin. DFT starts from a learned potential's guess (PET-MAD or PET-OMat) where that lies near the starting structure, and from the starting structure too where the guess goes far. A few collinear magnetic orders are tried wherever a moment survives, and the relaxation keeps the starting symmetry unless such an order lowers it. All this is at 0 K, for perfectly ordered crystals, without zero-point energy, spin–orbit coupling, a Hubbard U or long-range dispersion forces."}, "structure": {"cell": {"a": 19.018, "b": 9.674, "c": 9.788, "beta": 90.54}, "sites": [["Hg", "4e", 0.25, 0.25, 0], ["Hg", "4g", 0, 0.2129, 0], ["Hg", "4i", 0.2253, 0, 0.2958], ["Hg", "4i", 0.4681, 0, 0.7497], ["Hg", "8j", 0.1224, 0.247, 0.7001], ["Se", "8j", 0.0103, 0.2383, 0.2588], ["Se", "8j", 0.2441, 0.26, 0.2588], ["Br", "4i", 0.1232, 0, 0.5082], ["Br", "4i", 0.1245, 0, 0.9966], ["Br", "4i", 0.3745, 0, 0.488], ["Br", "4i", 0.3744, 0, -0.0072]], "relaxed_in": "PBE", "starting_structure": "a measured one from the Crystallography Open Database", "before_relaxation": {"space_group": "C2/m", "cell": {"a": 17.529, "b": 9.408, "c": 9.775, "beta": 90.49}, "sites": [["Hg", "4e", 0.25, 0.25, 0], ["Hg", "4g", 0, 0.2354, 0], ["Hg", "4i", 0.227, 0, 0.2855], ["Hg", "4i", 0.4751, 0, 0.7295], ["Hg", "8j", 0.124, 0.2236, 0.7012], ["Se", "8j", 0.0182, 0.2355, 0.2549], ["Se", "8j", 0.2347, 0.264, 0.254], ["Br", "4i", 0.1176, 0, 0.51], ["Br", "4i", 0.1259, 0, 0.9776], ["Br", "4i", 0.3757, 0, 0.4783], ["Br", "4i", 0.3769, 0, 0.025]]}}, "values": {"volume_Å3_per_atom": 32.15, "density_g_per_cm3": 6.78, "formation_energy_eV_per_atom": -0.371, "band_gap_eV": 1.5, "least_direct_gap_eV": 1.55, "magnetic_order": "none"}, "measured": ["Measured at an unlisted temperature: a = 17.529 Å, b = 9.408 Å, c = 9.775 Å and β = 90.49° (Journal of Alloys and Compounds 365, 121, 2004; COD 1532891). The relaxed volume is 11.7% larger. In the measured cell, the relaxed fractional coordinates put the farthest atom 0.32 Å from its measured place. One Hg atom's nearest Br in the measured crystal lies at 2.93 Å, and in the relaxed one those two lie 2.86 Å apart. Either the calculation or the measurement may be at fault, since published coordinates are often much less sure than the cell."], "notes_on_the_results": {"notes": ["Relaxed Hg₃Se₂Br₂: space group C2/m, 28 atoms in the primitive cell, 32.15 Å³ per atom, 6.78 g/cm³", "Neighbours: Hg1 has 2 Se at 2.54 Å (180° apart) and 4 Br (2 at 3.38 and 2 at 3.40 Å). Hg2 and Hg4 have 2 Se at 2.55 to 2.57 Å (161 to 169° apart) and 2 Br at 2.99 to 3.14 Å [HgSe₂Br₂, with angles of 91 to 169°; more Br from 3.66 Å]. Hg3 has 2 Se at 2.57 Å (157° apart) and 3 Br (1 at 2.86, 1 at 3.39 and 1 at 3.48 Å) [1 more Br at 4.12 Å]. Hg5 has 2 Se at 2.56 and 2.57 Å (162° apart), 3 Br (1 at 3.04, 1 at 3.06 and 1 at 3.76 Å) and 4 Hg (1 at 3.78, 2 at 3.79 and 1 at 3.86 Å) [1 more Br at 3.88 Å]. Se1 and Se2 have 3 Hg at 2.54 to 2.57 Å. Br1 has 3 Hg (1 at 2.86 and 2 at 3.04 Å). Br2 has 7 Hg at 3.14 to 3.76 Å. Br3 has 4 Hg (2 at 3.06, 1 at 3.11 and 1 at 3.39 Å). Br4 has 3 Hg (1 at 2.99 and 2 at 3.38 Å). The shortest Hg–Hg distance is 3.75 Å.", "Formation energy: −0.371 eV per atom, from bcc Hg (space group Im-3m; PBE puts this form 12 meV per atom lower than α-Hg), trigonal Se (space group P3_121) and solid Br₂ (space group Cmce).", "Magnetism: no moments survive from a start with parallel spins.", "Band gap (PBE): 1.50 eV, indirect, from the zone-boundary point k = (1, 0, 0) to Γ. The least direct gap is 1.55 eV, at Γ. Here k is in the reciprocal axes of the conventional cell."]}, "run_times": {"this_calculation": ["PBE single point (28 atoms, 18 k-points, spin-polarised): 27 s on 16 vCPUs (AMD EPYC).", "PBE relaxation, 3 runs (28 atoms): from 9 s (18 k-points, 2 steps) to 31 s (18 k-points, 12 steps) on 16 vCPUs (AMD EPYC), summing to 57 s.", "PBE single point with band energies, 2 runs (28 atoms, 18 k-points): 10 s (bands at 10 k-points) and 23 s (bands at 50 k-points) on 16 vCPUs (AMD EPYC).", "Together these used 31 vCPU-minutes."]}}